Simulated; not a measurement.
{"formula": "Pd4SiAs", "space_group": "Pnma", "property": "relaxed structure and formation energy", "method": {"name": "r²SCAN", "program": "dft", "known_error": "On alloys and other crystals with few anions or none in our tests, it missed measured formation enthalpies by 0.05 eV per atom and volumes by 1.5% on average. Its competing phases and elements may have used any of our builds. Put on one zero, their energies agreed within 0.13 meV per atom in nine of ten, but about one magnetic run in fifty ended in another state."}, "notes": ["A learned potential took the relaxation's first steps, and DFT finished it. No distortion of lower symmetry was looked for, except any that an order of spins or orbitals brings, so the crystal may be unstable against one.", "The hull is built from a list of measured and predicted phases of these elements, in the same method. Most of those were relaxed by a learned potential and then loosely by DFT, which in a few left the potential's cell as it was.", "In our tests the cohesive energies of 22 transition metals missed by 0.4 eV per atom on average, and a compound carries its elements' errors in proportion.", "The states at the Fermi level are averaged over about 0.1 eV.", "A label such as Pd1 counts that element's sites, in the structure's order.", "Our list of phases has no other structure of this formula, so none was compared."], "structure": {"cell": {"a": 6.52, "b": 3.522, "c": 15.562}, "sites": [["Pd", "4c", 0.0077, 0.25, 0.0692], ["Pd", "4c", 0.0711, 0.25, 0.7897], ["Pd", "4c", 0.106, 0.25, 0.3467], ["Pd", "4c", 0.1373, 0.25, 0.5434], ["Si", "4c", 0.2539, 0.25, 0.9414], ["As", "4c", 0.2392, 0.25, 0.1931]], "relaxed_in": "r²SCAN", "before_relaxation": {"source": "a calculated one from the Alexandria database", "space_group": "Pnma", "cell": {"a": 6.583, "b": 3.533, "c": 15.74}, "sites": [["Pd", "4c", 0.0079, 0.25, 0.0692], ["Pd", "4c", 0.0698, 0.25, 0.7896], ["Pd", "4c", 0.1076, 0.25, 0.3465], ["Pd", "4c", 0.1368, 0.25, 0.5446], ["Si", "4c", 0.2541, 0.25, 0.9416], ["As", "4c", 0.2407, 0.25, 0.1927]]}}, "values": {"formation_energy_eV_per_atom": -0.559, "energy_above_hull_meV_per_atom": 0, "cohesive_energy_eV_per_atom": 4.55, "band_gap_eV": 0.0, "states_at_fermi_level_per_eV_per_atom": 0.36, "unenhanced_sommerfeld_coefficient_mJ_per_K2_per_mol_of_atoms": 0.84, "density_g_per_cm3": 9.83, "volume_Å3_per_atom": 14.89, "magnetic_order": "none", "dimensions_of_bonding": 3, "is_polar": false, "nearest_neighbours_Å": {"Pd–As": 2.45, "Pd–Si": 2.46}, "neighbours": {"Pd1": "1 As at 2.45 Å, 3 Si (2 at 2.46 and 1 at 2.56 Å) and 8 Pd at 2.78 to 2.98 Å", "Pd2": "4 As (2 at 2.63 and 2 at 2.70 Å), 1 Si at 2.64 Å and 6 Pd (2 at 2.86, 2 at 2.88 and 2 at 2.99 Å)", "Pd3": "2 As at 2.47 and 2.54 Å, 2 Si at 2.47 Å and 8 Pd at 2.88 to 3.07 Å", "Pd4": "3 Si (2 at 2.47 and 1 at 2.51 Å), 8 Pd at 2.85 to 3.07 Å and 2 As at 3.03 Å", "Si": "9 Pd at 2.46 to 2.64 Å", "As": "9 Pd (7 at 2.45 to 2.70 and 2 at 3.03 Å)"}, "shortest_distances_of_other_pairs_Å": {"Si–Si": 3.52}, "lowest_mixture_of_other_formulas": [{"formula": "Pd6SiAs2", "space_group": "P-62m", "share_of_atoms": 0.75, "formation_energy_eV_per_atom": -0.509, "structure_is_by_analogy": true}, {"formula": "Pd2Si", "space_group": "P-62m", "share_of_atoms": 0.25, "formation_energy_eV_per_atom": -0.683, "structure_is_from": "the Materials Project"}], "energy_above_that_mixture_meV_per_atom": -6}, "notes_on_the_results": {"notes": ["Through its 1 As, Pd1 shares corners with 8 Pd (Pd–As–Pd 64 to 138°). Through its 4 As, Pd2 shares edges with 8 Pd, and corners with 16 Pd (Pd–As–Pd 67 to 139°). Through their 2 As, Pd3 and Pd4 each share edges with 2 Pd, and corners with 12 Pd (Pd–As–Pd 63 to 144°). That count leaves out Si.", "The formation energy is relative to fcc Pd (ferromagnetic in r²SCAN, unlike the real metal; the moments lower that metal by about 10 meV per Pd atom), diamond Si and black As (not its usual form).", "The relaxed crystal is itself among the listed phases, one from Alexandria.", "No lower state came from starting with parallel spins."]}, "run_times": {"relaxation_and_ground_state": ["The learned potential PET-MAD, first guess at the structure, which DFT may not use (24 atoms): 17 s on 4 vCPUs (Intel Xeon).", "r²SCAN single point, 5 runs (24 atoms): from 25 s (30 k-points, spin-polarised) to 3.0 min (288 k-points) on 4 vCPUs, summing to 6.6 min.", "r²SCAN relaxation, 2 runs (24 atoms): 49 s (108 k-points, 6 steps) and 3.4 min (288 k-points, 5 steps) on 4 vCPUs.", "r²SCAN single point with band energies (24 atoms, 140 k-points, bands at 142 k-points): 94 s on 4 vCPUs (AMD EPYC 9R45).", "Together these used 51 vCPU-minutes."]}}